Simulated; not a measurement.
{"material": "P-3m1 PtSe₂(0001) on P6₃/mmc LaSeF(0001)", "family": "metals on semiconductors and insulators", "design": {"substrate": "LaSeF", "film": "PtSe2", "fit": 1}, "method": "One abrupt interface between two stoichiometric slabs in vacuum, at 0 K, with the film strained to the substrate. Indices are on the axes of each space group's standard setting. Each crystal was relaxed beforehand in r²SCAN+rVV10 in VASP. The learned potential PET-MAD ranked its faces and endings, and with D3 chose the arrangement, and but for magnetic metals and some other magnets set the film's thinning and inner displacements and each slab's far face, which DFT holds as they are. r²SCAN+rVV10 in our DFT code (PAW, 480 eV, dipole correction) relaxed up to 6 Å on each side of the interface, and the same atoms of each slab alone, for up to three pairs of endings. The values are those of the pair with the highest work of separation less the cost of its two cuts, which is the potential's less what the bare slabs gain in DFT. Band edges are those of the unstrained bulk crystals in HSE06, plus any spin–orbit shift from r²SCAN in VASP, lined up by the atoms' potentials in each slab's middle, and followed to the interface along any field there.", "check_against_measurements": {"summary": "The barriers were compared with published measurements on 249 pairs, whatever face was measured and with a pair's two barriers related by its measured gap, and were 0.45 eV off for electrons and 0.53 for holes (root mean square), with the largest misses on wide gaps. Their differences between two substrates under one metal beat predicting none, though for electrons only narrowly without the gaps of over 5 eV, but those between two metals on one substrate didn't: they were 0.44 eV off against 0.38, though 70% of those measured at 0.2 eV or more had the right sign. The works were compared with those of 62 pairs, mostly from liquid drops on ceramics or glass and then raised by 28% (the median by which the solid metals' calculated surface energies exceed their liquids' measured surface tensions), and were 0.76 J/m² too high on average, most of all on nitrides, SiC and diamond, and their differences were worse than predicting none (1.04 against 0.54 J/m²). The dipole is unchecked. Where two metals' barriers were calculated to differ by 0.65 eV or more, the measured difference was typically a third of that, so a ranking of metals is the calculation's, and may not hold in real contacts. The 25 electron barriers that were calculated at 0.6 eV or less, with 1.5 eV or more for holes, were 0.5 eV too low on average. About a fifth of the library was added after this comparison: most of its magnets, ordered alloys and semimetals, every crystal of over 24 atoms, and those with Pr, Nd or a noble gas. Eleven electron barriers with those metals, seven of them Cr's, were then 0.77 eV off, or 0.43 without Cr on BN, which was 2.2 eV too low. Three more were stopped unfinished.", "properties": {"electron barrier": {"bar": "missed, with an error in a change of substrate of 0.63 eV, against a bar of 0.40 and 1.31 for predicting no change", "least_change_taken_as_resolved": "0.65 eV"}, "hole barrier": {"bar": "missed, with an error in a change of substrate of 0.80 eV, against a bar of 0.40 and 1.71 for predicting no change", "least_change_taken_as_resolved": "0.8 eV"}}, "failed": {"a barrier's change between two metals on one substrate": "an error of 0.44 eV, against a bar of 0.40 and 0.38 for predicting no change", "work of separation": "an error in a change of 1.04 J/m², against a bar of 0.45 and 0.54 for predicting no change"}}, "known_limit": "Against measurements of liquid metals on crystals with a gap, this method's works of separation did worse than predicting no change. They are those of ideal, clean faces, and can be many times the measured ones, above all on diamond, SiC and nitrides.", "warnings": ["Nothing tests how far the two crystals would react in time, or whether this interface could be grown. Other faces, endings or oxygen contents can give very different values."], "caution": "Some of these results are doubtful; see the notes after them.", "substrate": {"formula": "LaSeF", "space_group": "P6_3/mmc", "lattice_lengths_A": [4.205, 4.205, 8.193], "face": "(0001)", "cells_in_the_ending": 2, "outer_planes_before_relaxing": "LaF, Se₂ at 2.0 Å", "on_the_relaxed_bare_face": "each element's outermost atom lies at a depth of 0.0 Å for F, 1.1 Å for La and 2.7 Å for Se", "hse06_gap_eV": 2.45, "r2scan_rvv10_gap_without_spin_orbit_coupling_eV": 2.08, "spin_orbit_coupling_included": true, "bare_ionisation_energy_eV": 4.54, "bare_electron_affinity_eV": 2.1}, "film": {"formula": "PtSe2", "space_group": "P-3m1", "lattice_lengths_A": [3.73, 3.73, 5.346], "face": "(0001)", "cells_in_the_ending": 1, "outer_planes_before_relaxing": "Se, Pt at 1.3 Å, Se at 2.6 Å", "on_the_relaxed_bare_face": "each element's outermost atom lies at a depth of 0.0 Å for Se and 1.4 Å for Pt", "note": "The lattice lengths are the unstrained crystal's, and the bare levels the strained film's.", "bare_work_function_eV": 4.94}, "fit": "8 cells of PtSe₂(0001) on 6 of LaSeF(0001), with [11-20] along [01-10], in 91.9 Å² and 162 atoms; the film is strained by −2.4% and −2.4% in the plane and +3.9% along its normal", "values": {"electron_barrier_eV": 2.26, "hole_barrier_eV": 0.19, "work_of_separation_J_per_m2": 0.21, "shortest_distance_across_A": 2.82, "interface_dipole_eV": 0.59}, "standard_errors": {"electron_barrier_eV": 0.29, "hole_barrier_eV": 0.29, "interface_dipole_eV": 0.29}, "definitions": {"electron_barrier_eV": "The substrate's conduction edge less the Fermi level.", "hole_barrier_eV": "The Fermi level less the substrate's valence edge.", "work_of_separation_J_per_m2": "The energy to part the interface into two relaxed slabs, with the film still strained.", "shortest_distance_across_A": "The shortest distance between an atom of the substrate and one of the film.", "interface_dipole_eV": "How far joining raises the film's levels against the substrate's, from where a common vacuum level puts them.", "standard_errors": "Rough allowances for tied endings, a field in a slab, charge in r²SCAN's bands or a semimetal's gap on the k-mesh. They aren't statistical, and leave out the method's own error."}, "search": ["the learned potential PET-MAD, with D3's dispersion, relaxed 32 placings of 2 pairs of endings, and has a work of separation of 0.36 J/m² for this one", "LaSeF(0001) is made neutral by a partly filled outer plane, and ends, before relaxing and in 2 cells of its face, in LaF, Se₂ at 2.0 Å", "PtSe₂ ends, before relaxing and in one cell of its face, in Se, Pt at 1.3 Å, Se at 2.6 Å"], "other_endings": ["in the same DFT with LaSeF ending in Se, La₂F₂ at 2.0 Å, which ranks 0.07 J/m² behind: electron barrier 0.21 eV, hole barrier 2.24 eV, dipole +0.07 eV and work of separation 0.22 J/m², with a bare ionisation energy of 7.10 eV for LaSeF and Se–Se nearest across (its joined cell's furthest atom, of F, moved 0.61 Å; less sure, for charge in r²SCAN's own bands)"], "bonding": "shortest distance across 2.82 Å (Se–F, the film's atom first); contacts within 1.17 times their covalent radii and 0.7 Å of both atoms' shortest: Se–La 2.2 per nm² at 3.76–3.83 Å", "structure": {"cell_A": [[-6.308, -3.642, 0.0], [6.308, -10.926, 0.0], [0.0, 0.0, 51.2]], "symbols": "La F Se Se La F La F Se Se La F La F Se Se La F La F Se Se La F La F Se Se La F La F Se Se La F La F Se Se La F La F Se Se La F La F Se Se La F La F Se Se La F La F Se Se La F La F Se Se La F La F Se Se La F La F Se Se La F La F Se Se La F Se Pt Se Se Pt Se Se Pt Se Se Pt Se Se Pt Se Se Pt Se Se Pt Se Se Pt Se Se Pt Se Se Pt Se Se Pt Se Se Pt Se Se Pt Se Se Pt Se Se Pt Se Se Pt Se Se Pt Se Se Pt Se Se Pt Se Se Pt Se Se Pt Se Se Pt Se Se Pt Se Se Pt Se", "substrate_atoms": 90, "positions_from_the_learned_potential_A": [[-0.21, -9.84, 7.88], [-1.53, -8.17, 6.77], [4.2, -7.28, 9.55], [-0.03, -7.31, 9.47], [0.01, -4.85, 11.54], [2.09, -6.08, 11.55], [-2.11, -8.5, 11.57], [0.03, -9.7, 11.58], [4.21, -7.28, 13.61], [0.0, -7.28, 13.61], [2.1, -6.07, 15.66], [0.0, -4.86, 15.66], [0.0, -9.71, 15.66], [-2.1, -8.5, 15.66], [4.21, -7.28, 17.71], [0.0, -7.28, 17.71], [0.0, -4.86, 19.76], [2.1, -6.07, 19.76], [-2.1, -8.5, 19.76], [0.0, -9.71, 19.76], [4.21, -7.28, 21.81], [0.0, -7.28, 21.81], [2.1, -6.07, 23.94], [0.03, -4.83, 23.85], [0.02, -9.7, 23.88], [-2.13, -8.51, 23.84], [-2.09, -10.9, 25.97], [0.02, -7.28, 25.79], [-1.82, -8.33, 27.61], [-0.19, -9.8, 28.32], [-2.31, -6.2, 7.88], [-3.64, -4.53, 6.77], [2.1, -3.64, 9.55], [-2.14, -3.66, 9.47], [-2.09, -1.21, 11.54], [-0.02, -2.44, 11.55], [-4.21, -4.86, 11.57], [-2.07, -6.06, 11.58], [2.1, -3.64, 13.61], [-2.1, -3.64, 13.61], [0.0, -2.43, 15.66], [-2.1, -1.21, 15.66], [-2.1, -6.07, 15.66], [-4.21, -4.86, 15.66], [2.1, -3.64, 17.71], [-2.1, -3.64, 17.71], [-2.1, -1.21, 19.76], [0.0, -2.43, 19.76], [-4.21, -4.86, 19.76], [-2.1, -6.07, 19.76], [2.1, -3.64, 21.81], [-2.1, -3.64, 21.81], [-0.01, -2.43, 23.95], [-2.08, -1.2, 23.84], [-2.08, -6.06, 23.88], [-4.23, -4.88, 23.83], [-4.18, -7.28, 25.99], [-2.11, -3.62, 25.85], [-3.97, -4.77, 27.6], [-2.19, -6.15, 28.31], [-4.42, -2.56, 7.88], [0.57, -11.82, 6.77], [6.31, -10.93, 9.55], [2.07, -10.95, 9.47], [2.12, -8.49, 11.54], [4.19, -9.73, 11.55], [-0.0, -12.15, 11.57], [-4.18, -2.41, 11.58], [0.0, 0.0, 13.61], [2.1, -10.93, 13.61], [4.21, -9.71, 15.66], [2.1, -8.5, 15.66], [2.1, -13.35, 15.66], [0.0, -12.14, 15.66], [0.0, 0.0, 17.71], [2.1, -10.93, 17.71], [2.1, -8.5, 19.76], [4.21, -9.71, 19.76], [0.0, -12.14, 19.76], [2.1, -13.35, 19.76], [0.0, 0.0, 21.81], [2.1, -10.93, 21.81], [4.2, -9.72, 23.94], [2.14, -8.49, 23.84], [-4.2, -2.43, 23.89], [-0.03, -12.15, 23.84], [-6.28, -3.63, 25.91], [2.12, -10.93, 25.86], [0.2, -12.0, 27.56], [-4.78, -2.77, 28.49], [1.78, -7.49, 44.43], [3.88, -7.49, 43.07], [2.83, -5.67, 41.73], [1.77, -7.49, 38.96], [3.87, -7.49, 37.6], [2.82, -5.67, 36.24], [1.75, -7.48, 33.32], [3.87, -7.51, 32.01], [2.84, -5.69, 30.58], [1.78, -3.85, 44.43], [-2.43, -7.49, 43.07], [-3.48, -5.67, 41.73], [1.77, -3.85, 38.96], [-2.44, -7.49, 37.6], [-3.49, -5.67, 36.24], [1.77, -3.91, 33.35], [-2.44, -7.51, 31.97], [-3.57, -5.62, 30.76], [-1.38, -9.31, 44.43], [0.72, -9.31, 43.07], [-0.33, -7.49, 41.73], [-1.38, -9.31, 38.96], [0.72, -9.31, 37.6], [-0.33, -7.49, 36.24], [-1.4, -9.31, 33.34], [0.72, -9.33, 32.01], [-0.33, -7.53, 30.61], [-1.38, -5.67, 44.43], [0.72, -5.67, 43.07], [-0.33, -3.85, 41.73], [-1.38, -5.67, 38.96], [0.72, -5.67, 37.6], [-0.33, -3.85, 36.24], [-1.35, -5.72, 33.35], [0.71, -5.68, 31.94], [-0.37, -3.8, 30.67], [-1.38, -2.03, 44.43], [0.72, -2.03, 43.07], [-0.33, -0.21, 41.73], [-1.38, -2.03, 38.96], [0.72, -2.03, 37.6], [-0.33, -0.21, 36.24], [-1.39, -2.05, 33.49], [0.69, -2.03, 32.12], [5.95, -11.12, 30.81], [4.93, -9.31, 44.43], [0.72, -12.95, 43.07], [-0.33, -11.13, 41.73], [4.92, -9.31, 38.96], [0.72, -12.95, 37.6], [-0.33, -11.13, 36.24], [4.9, -9.26, 33.48], [0.72, -12.97, 32.18], [-0.29, -11.24, 30.76], [-4.53, -3.85, 44.43], [-2.43, -3.85, 43.07], [-3.48, -2.03, 41.73], [-4.54, -3.85, 38.96], [-2.44, -3.85, 37.6], [-3.49, -2.03, 36.24], [-4.53, -3.89, 33.5], [-2.44, -3.85, 32.12], [2.84, -12.91, 30.84], [1.78, -11.13, 44.43], [3.88, -11.13, 43.07], [2.83, -9.31, 41.73], [1.77, -11.13, 38.96], [3.87, -11.13, 37.6], [2.82, -9.31, 36.24], [1.75, -11.09, 33.47], [3.87, -11.12, 32.17], [2.84, -9.37, 30.69]], "relaxed_positions_A": [[-0.21, -9.84, 7.88], [-1.53, -8.17, 6.77], [4.2, -7.28, 9.55], [-0.03, -7.31, 9.47], [0.01, -4.85, 11.54], [2.09, -6.08, 11.55], [-2.11, -8.5, 11.57], [0.03, -9.7, 11.58], [4.21, -7.28, 13.61], [0.0, -7.28, 13.61], [2.1, -6.07, 15.66], [0.0, -4.86, 15.66], [0.0, -9.71, 15.66], [-2.1, -8.5, 15.66], [4.21, -7.28, 17.71], [0.0, -7.28, 17.71], [0.0, -4.86, 19.76], [2.1, -6.07, 19.76], [-2.1, -8.5, 19.76], [0.0, -9.71, 19.76], [4.21, -7.28, 21.81], [0.0, -7.28, 21.81], [2.09, -6.08, 23.86], [0.02, -4.84, 23.86], [0.02, -9.7, 23.85], [-2.13, -8.51, 23.89], [-2.1, -10.93, 25.96], [0.04, -7.27, 25.85], [-1.88, -8.36, 27.52], [-0.42, -9.9, 28.5], [-2.31, -6.2, 7.88], [-3.64, -4.53, 6.77], [2.1, -3.64, 9.55], [-2.14, -3.66, 9.47], [-2.09, -1.21, 11.54], [-0.02, -2.44, 11.55], [-4.21, -4.86, 11.57], [-2.07, -6.06, 11.58], [2.1, -3.64, 13.61], [-2.1, -3.64, 13.61], [0.0, -2.43, 15.66], [-2.1, -1.21, 15.66], [-2.1, -6.07, 15.66], [-4.21, -4.86, 15.66], [2.1, -3.64, 17.71], [-2.1, -3.64, 17.71], [-2.1, -1.21, 19.76], [0.0, -2.43, 19.76], [-4.21, -4.86, 19.76], [-2.1, -6.07, 19.76], [2.1, -3.64, 21.81], [-2.1, -3.64, 21.81], [-0.01, -2.43, 23.86], [-2.09, -1.2, 23.86], [-2.08, -6.06, 23.85], [-4.22, -4.87, 23.87], [-4.21, -7.28, 25.97], [-2.09, -3.62, 25.89], [-4.01, -4.76, 27.54], [-2.42, -6.3, 28.48], [-4.42, -2.56, 7.88], [0.57, -11.82, 6.77], [6.31, -10.93, 9.55], [2.07, -10.95, 9.47], [2.12, -8.49, 11.54], [4.19, -9.73, 11.55], [-0.0, -12.15, 11.57], [-4.18, -2.41, 11.58], [0.0, 0.0, 13.61], [2.1, -10.93, 13.61], [4.21, -9.71, 15.66], [2.1, -8.5, 15.66], [2.1, -13.35, 15.66], [0.0, -12.14, 15.66], [0.0, 0.0, 17.71], [2.1, -10.93, 17.71], [2.1, -8.5, 19.76], [4.21, -9.71, 19.76], [0.0, -12.14, 19.76], [2.1, -13.35, 19.76], [0.0, 0.0, 21.81], [2.1, -10.93, 21.81], [4.2, -9.72, 23.86], [2.13, -8.49, 23.85], [-4.19, -2.42, 23.85], [-0.02, -12.15, 23.87], [-6.29, -3.63, 25.93], [2.12, -10.93, 25.9], [0.17, -12.03, 27.53], [-4.86, -2.81, 28.63], [1.72, -7.47, 44.86], [3.82, -7.47, 43.5], [2.77, -5.65, 42.16], [1.71, -7.47, 39.38], [3.81, -7.47, 38.02], [2.76, -5.65, 36.66], [1.73, -7.51, 33.55], [3.84, -7.53, 32.25], [2.8, -5.7, 30.84], [1.72, -3.83, 44.86], [-2.49, -7.47, 43.5], [-3.54, -5.65, 42.16], [1.71, -3.83, 39.38], [-2.49, -7.47, 38.02], [-3.54, -5.65, 36.66], [1.75, -3.92, 33.6], [-2.47, -7.52, 32.22], [-3.59, -5.63, 30.99], [-1.44, -9.29, 44.86], [0.67, -9.29, 43.5], [-0.39, -7.47, 42.16], [-1.44, -9.29, 39.38], [0.66, -9.29, 38.02], [-0.39, -7.47, 36.66], [-1.43, -9.32, 33.56], [0.69, -9.35, 32.24], [-0.36, -7.53, 30.85], [-1.44, -5.65, 44.86], [0.67, -5.65, 43.5], [-0.39, -3.83, 42.16], [-1.44, -5.65, 39.38], [0.66, -5.65, 38.02], [-0.39, -3.83, 36.66], [-1.39, -5.74, 33.59], [0.68, -5.7, 32.21], [-0.39, -3.82, 30.94], [-1.44, -2.01, 44.86], [0.67, -2.01, 43.5], [-0.39, -0.19, 42.16], [-1.44, -2.01, 39.38], [0.66, -2.01, 38.02], [-0.39, -0.19, 36.66], [-1.43, -2.06, 33.73], [0.67, -2.05, 32.38], [5.93, -11.15, 31.05], [4.87, -9.29, 44.86], [0.67, -12.94, 43.5], [-0.39, -11.12, 42.16], [4.86, -9.29, 39.38], [0.66, -12.93, 38.02], [-0.39, -11.11, 36.66], [4.87, -9.28, 33.7], [0.69, -12.99, 32.41], [-0.32, -11.26, 30.98], [-4.59, -3.83, 44.86], [-2.49, -3.83, 43.5], [-3.54, -2.01, 42.16], [-4.6, -3.83, 39.38], [-2.49, -3.83, 38.02], [-3.54, -2.01, 36.66], [-4.56, -3.9, 33.74], [-2.47, -3.87, 32.36], [2.8, -12.95, 31.06], [1.72, -11.11, 44.86], [3.82, -11.11, 43.5], [2.77, -9.3, 42.16], [1.71, -11.11, 39.38], [3.81, -11.11, 38.02], [2.76, -9.29, 36.66], [1.71, -11.11, 33.7], [3.84, -11.15, 32.4], [2.81, -9.38, 30.93]], "largest_force_eV_per_A": 0.023}, "notes_on_the_results": {"warnings": ["LaSeF's bare levels, and so the dipole, are those of its partly filled plane, and may be far from a real surface's. So may the line-up, where the crystals hardly bond.", "The Fermi level has reached r²SCAN's own valence band, whose carriers hold it back, so the barriers are less sure. The edges are read just behind the relaxed atoms.", "PtSe₂ has few states at its Fermi level, which its faces, strain or doping can therefore move, and it's calculated without spin–orbit coupling. On this k-mesh its slab shows a gap of 0.57 eV, within which that level is unsure, and the standard errors allow half of it.", "The calculated cell of PtSe₂ differs in shape from its measured one by over 5%, so the fit and the strains may not be the real crystal's."]}, "run_times": ["structure search with the learned potential PET-MAD and D3 (162 atoms): 193 s on 16 vCPUs (AMD EPYC).", "r²SCAN+rVV10 potentials and edges of a bulk crystal in our DFT code (6 atoms): 6 s on 16 vCPUs (AMD EPYC).", "HSE06 band edges of a bulk crystal in our DFT code (6 atoms): 10 s on 16 vCPUs (AMD EPYC).", "r²SCAN+rVV10 relaxation of a slab in our DFT code, 5 runs (72 to 162 atoms): 68 to 1,884 s each on 16 vCPUs (AMD EPYC, Intel Xeon).", "r²SCAN+rVV10 single point of a slab in our DFT code, 2 runs (162 atoms): 843 to 1,071 s each on 60 vCPUs (Intel Xeon).", "r²SCAN+rVV10 single point of a slab in our DFT code, 3 runs (72 to 90 atoms): 160 to 482 s each on 16 vCPUs (AMD EPYC)."]}